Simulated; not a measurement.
{"formula": "TbUSe4", "space_group": "C2/m", "property": "refractive index and optical absorption", "method": {"name": "r²SCAN+rVV10 by independent particles, moved to HSE06's gap, without excitons, local fields, phonons or spin–orbit coupling", "program": "our DFT code", "known_error": "We have no test on magnets or with 4f electrons held in the core, and in our tests on 54 other crystals with direct gaps over 1.2 eV, it missed the refractive index measured below the gap by 3% on average."}, "notes": ["Spin–orbit coupling, which is left out, splits a partly filled f shell, and may change the gap and this spectrum markedly.", "The onsets share the error of HSE06's gap. We have no test on such magnets, and in our tests on four magnetic dioxides of actinides HSE06 missed the measured gap by 0.3 eV on average.", "The remaining notes are on the crystal's structure and ground state.", "Tb is calculated as trivalent, with its 4f electrons held in the core, so their moment and levels are left out. Its PAW file is pslibrary's, regenerated with an added f projector that was set by agreement with VASP.", "A partly filled 5f shell has several states in r²SCAN, and a calculation can end in one that is up to 0.1 eV per atom above the lowest, with another gap and another ranking of the magnetic orders.", "The ground state's moments on uranium are the spins alone, without the orbital moments that spin–orbit coupling brings. The real moments on uranium, and their order, may be quite different, or they may vanish.", "r²SCAN puts the filled 5f levels of uranium too high and the empty ones too low, so the real gap may be much wider than r²SCAN's.", "With spin–orbit coupling a gap in r²SCAN+rVV10 is usually too narrow, so it needn't be nearer the real one than the gap without.", "The ground state's values with spin–orbit coupling are our DFT code's without it, plus the changes that VASP finds in r²SCAN, since our DFT code can't add it with our PAW files that hold 4f electrons in the core.", "r²SCAN+rVV10 can choose the wrong magnetic order, or give one to a crystal that really has none."], "caution": "Some of these results are doubtful; see the notes after them.", "values": {"refractive_index_at_long_wavelengths": 2.72, "electronic_permittivity": 7.42, "refractive_index_at_589_nm": 3.41, "refractive_index_at_589_nm_by_polarisation": {"at 3° from a": 2.96, "at 3° from b": 3.5, "nearly perpendicular to the ab plane": 3.73}, "birefringence_at_long_wavelengths": 0.366, "birefringence_at_589_nm": 0.772, "abbe_number": null, "onset_of_direct_absorption_at_1_per_μm_eV": 1.85, "onset_above_band_gap_eV": 0.17, "onset_of_direct_absorption_at_10_per_μm_eV": 2.27, "direct_absorption_at_589_nm_per_μm": 5.2, "efficiency_of_an_ideal_solar_cell_0.5_μm_thick_by_direct_absorption_percent": 23.4}, "structure": {"cell": {"a": 12.478, "b": 4.155, "c": 7.064, "beta": 101.25}, "sites": [["Tb", "2a", 0, 0, 0], ["U", "2d", 0, 0.5, 0.5], ["Se", "4i", 0.1227, 0, 0.3885], ["Se", "4i", 0.377, 0, 0.1374]], "relaxed_in": "r²SCAN+rVV10", "starting_structure": "a calculated one from the Alexandria database"}, "ground_state": {"method": "r²SCAN+rVV10", "program": "our DFT code", "energy_above_hull_meV_per_atom": 72, "magnetic_order_without_4f_moments": "antiferromagnetic"}, "notes_on_the_results": {"notes": ["Every transition is moved up by 0.68 eV, which makes the least direct gap 1.74 eV, as in HSE06. The band gap in HSE06 is 1.68 eV, and without phonons nothing is absorbed between the two.", "The transition across r²SCAN+rVV10's least direct gap is forbidden or nearly so: its Kane energy 2|p|²/m is under 0.01 eV. The first transition at that point whose mean Kane energy is 1 eV or more lies 2.40 eV higher.", "Some polarisation reaches 1 per μm at 1.81 eV, and at 2.08 eV all of them do, a spread of 0.27 eV. The first polarisation lies at 4° from a and the last at 4° from b, 87° apart.", "Up to 9 eV, the mean ε₂, smoothed by 0.1 eV, has 5 peaks, of which the lowest in energy and the most prominent are 6.4 at 2.8 eV, 8.0 at 4.8 eV, 6.7 at 6.8 eV and 6.9 at 7.8 eV.", "Light of 589 nm lies above the direct gap, so the index there is the real part of a complex one, which we haven't tested and which can change fast with the wavelength. The mean index rises by 0.1283 from 656 to 486 nm, for an Abbe number of 18.8, which doesn't count, since the crystal absorbs at or near those wavelengths.", "Sunlight (AM1.5G) offers 23.2 mA/cm² above the band gap of 1.68 eV, of which a film 500 nm thick on a mirror, with no reflection at its front, absorbs 18.5 by direct transitions. With only the radiative loss of a perfect absorber with that gap, a film's efficiency would be 23.4%.", "In a magnet one shift for all transitions is crude, and those within an ion's own shell, which colour many such crystals, are missing. Local fields would lower the index and the absorption most for light polarised perpendicular to its layers. In our tests on four layered semiconductors, that index less the one within the layers was 0.2 to 0.6 too high, so a large birefringence may be half the real one, and a small one many times too small or of the wrong sign. With uranium, spin–orbit coupling could lower the edge by anything from almost nothing to about 1.2 eV, and no value from this spectrum is corrected for that. If p, d or f levels of uranium form a band edge, spin–orbit coupling mixes them, which can brighten a weak or forbidden transition, though not one that parity forbids, and can shrink the spread between polarisations. The 4f electrons of Tb are held in the core, so every transition from or to them is missing, and the real crystal can absorb light below these onsets. r²SCAN+rVV10 misplaces the f levels of uranium, so the transitions from or to them are unreliable.", "The remaining notes are on the crystal's structure and ground state.", "The ground state's band edges weren't searched for again with spin–orbit coupling, so its gap with that may be too wide."]}, "run_times": {"this_property": ["Our DFT code, HSE06 single point with band energies, 2 runs (12 atoms, 24 k-points, bands at 8 k-points, spin-polarised): 10 to 11 min each on 16 vCPUs (AMD EPYC).", "Our DFT code, PBEsol+U single point, 2 runs (12 atoms, 12 k-points, spin-polarised): 7 to 13 s each on 4 vCPUs (AMD EPYC).", "Our DFT code, PBEsol+U search for the lowest filling of the orbitals (12 atoms, 12 k-points, spin-polarised, light settings): 14 s on 4 vCPUs (AMD EPYC).", "Our DFT code, r²SCAN+rVV10 single point with independent-particle optics, 2 runs (12 atoms, 144 k-points, spin-polarised): 42 s (1 k-point for the optics, 54 empty bands) and 19 min (98 empty bands, k·p interpolation between the k-points) on 16 vCPUs (AMD EPYC).", "Together these used 11 vCPU-hours."]}}